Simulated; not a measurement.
{"formula": "Bi2SeSI2", "space_group": "Pm", "property": "Bader charges", "method": {"name": "r²SCAN+rVV10, with Bader's analysis of the density", "program": "our DFT code", "known_error": "In our tests on over 100 crystals, our DFT code's and VASP's mean charges of an element differed by 0.01 e in the median, and by about 0.3 e at most, in perchlorates, where our DFT code's match a calculation with all the electrons."}, "notes": ["A Bader charge is not an oxidation state: in a salt it's usually smaller, and in an alloy it also counts how the atoms share the space.", "Our own script averages the atoms' charges, and gives any maximum of the density on a bond between two like atoms of a non-metal or metalloid to those atoms.", "The values leave out spin–orbit coupling.", "The remaining notes are on the crystal's structure and ground state.", "Without spin–orbit coupling, the gap in r²SCAN+rVV10 of a compound of Pb, Bi or Po can be far wider than the real one, as it is in PbTe and Bi₂Te₃.", "With spin–orbit coupling a gap in r²SCAN+rVV10 is usually too narrow, so it needn't be nearer the real one than the gap without."], "values": {"mean_charges_e": {"Bi": 1.21, "Se": -0.67, "S": -0.84, "I": -0.45}, "mean_basin_volumes_Å3": {"Bi": 24.4, "Se": 37.0, "S": 33.8, "I": 45.9}}, "structure": {"cell": {"a": 6.788, "b": 4.186, "c": 7.468, "beta": 92.93}, "sites": [["Bi", "1a", 0, 0, 0], ["Bi", "1b", 0.0352, 0.5, 0.4392], ["Se", "1a", 0.2659, 0, 0.2984], ["S", "1b", 0.7983, 0.5, 0.1418], ["I", "1a", 0.7343, 0, 0.6118], ["I", "1b", 0.2989, 0.5, 0.8273]], "relaxed_in": "r²SCAN+rVV10", "starting_structure": "a calculated one from the Open Quantum Materials Database"}, "ground_state": {"method": "r²SCAN+rVV10", "program": "our DFT code", "energy_above_hull_meV_per_atom": 22, "magnetic_order": "none"}, "run_times": {"this_property": ["Our DFT code, r²SCAN+rVV10 single point with Bader charges (6 atoms, 180 k-points): 54 s on 4 vCPUs (Intel Xeon)."]}}